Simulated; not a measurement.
{"material": "amorphous In₅₅Zn₄₅ oxide", "family": "amorphous oxide semiconductors", "design": {"base": "In", "second": "Zn", "second_percent": 45, "third": null, "third_percent": 0, "fourth": null, "fourth_percent": 0}, "nominal_atomic_percent": {"In": 24.18, "O": 56.04, "Zn": 19.78}, "method": "One cell of this glass, which learned potentials quenched from the melt and DFT then relaxed. One cell's values scatter about the glass's. Springs kept the hot anions from pairing. So fast a quench leaves more disorder than a real glass has, and the composition may really crystallise or unmix. VASP then calculated the cells in r²SCAN+rVV10 at one k-point, without spin. A learned potential proposes how the ions follow a strain or a field, and directions in which it slides are pinned. That can leave one cell's modulus a fifth too high. The moduli are Voigt's averages, an upper bound. Neighbours are counted within 1.32 times the cation's usual distance to its three nearest anions, and their means are over the cations. The mean bond length averages each kind of bond's median. The formation energy is from the elements' crystals and molecules, with no correction. The electrons' responses are plain r²SCAN's. The spectrum is of independent electrons on a finer mesh, with the empty bands raised by HSE06's shift. Tauc's line is fitted where α is 30,000 to 200,000 per cm, and no gap is given where it ends well below the cells' lowest transitions. The index is at 633 nm, from ε∞ in a finite field, with that spectrum's dispersion.", "check_against_measurements": {"summary": "Against measurements on dense films and bulk glasses of oxides and oxynitrides, this method's mean error, and its root-mean-square error in a change, were: density 1% low and 5% (45 cases); Young's modulus 18% low and 21% (29 cases); index 1% high and 3% (34 cases); dielectric constant κ 3% low and 37% (76 cases); Tauc gap 13% low and 23% (31 cases, and 1 with no value). Over amorphous materials of all sorts, they were 1% high and 2% for 50 bond lengths, and 1% high and 13% for 53 coordination numbers. No formation energy or thermal conductivity was compared.", "properties": {"density": {"bar": "met", "least_change_taken_as_resolved": "12%"}, "Young's modulus": {"bar": "missed, with an error in a change of 21% (23% among films), against a bar of 11% and 64% for predicting no change", "least_change_taken_as_resolved": "26%"}, "refractive index": {"bar": "missed, with an error in a change of 4.1% among films, against a bar of 3.5% and 19% for predicting no change", "least_change_taken_as_resolved": "7%"}, "dielectric constant κ": {"bar": "missed, with an error in a change of 37% (45% among films), against a bar of 15% and 90% for predicting no change", "least_change_taken_as_resolved": "57%"}, "mean bond length": {"bar": "missed, with an error in a change of 2.7% among films, against a bar of 2% and 22% for predicting no change", "least_change_taken_as_resolved": "4%"}, "mean coordination number": {"bar": "missed, with an error in a change of 13% (15% among films), against a bar of 10% and 69% for predicting no change", "least_change_taken_as_resolved": "17%"}}}, "atoms_in_the_cell": {"In": 24, "O": 55, "Zn": 19}, "density_g_per_cm3": 6.294, "youngs_modulus_gpa": 100.056, "mean_coordination": 5.07, "mean_bond_length_angstrom": 2.098, "formation_energy_ev_per_atom": -1.663, "bulk_modulus_gpa": 115.705, "shear_modulus_gpa": 36.897, "failures": [], "structure_from_the_learned_potential": {"cubic_cell_side_angstrom": 10.907, "positions_angstrom": {"In": [[4.407, 2.078, 3.079], [8.035, 6.479, 10.709], [10.335, 0.916, 9.714], [6.602, 10.033, 3.725], [1.711, 9.173, 10.416], [3.7, 6.696, 8.698], [5.45, 9.432, 8.327], [7.932, 1.719, 3.495], [9.788, 8.524, 7.71], [3.689, 8.609, 3.13], [9.016, 7.009, 4.678], [2.043, 8.778, 7.39], [9.567, 4.419, 2.755], [1.726, 3.729, 8.717], [0.331, 6.355, 10.634], [4.927, 10.491, 0.885], [1.556, 6.184, 5.5], [9.714, 9.617, 1.645], [7.387, 1.712, 0.333], [1.912, 0.586, 1.68], [0.45, 9.356, 4.611], [6.597, 7.16, 2.572], [5.863, 4.257, 8.486], [0.388, 0.67, 6.891]], "O": [[9.35, 0.991, 7.76], [3.026, 4.928, 4.618], [8.717, 6.961, 6.718], [8.813, 2.563, 9.878], [7.726, 9.425, 8.12], [5.734, 2.681, 10.131], [6.027, 10.684, 10.04], [8.9, 4.122, 6.697], [10.832, 4.658, 9.377], [6.141, 0.981, 2.152], [10.653, 5.499, 4.404], [6.424, 3.1, 4.214], [7.88, 5.468, 3.666], [9.561, 2.812, 4.164], [10.114, 8.155, 3.327], [7.105, 0.549, 5.246], [0.324, 8.202, 0.836], [0.486, 7.768, 6.363], [1.86, 7.169, 9.498], [7.227, 8.123, 4.295], [8.479, 10.684, 2.958], [1.93, 10.331, 5.99], [0.453, 10.796, 3.051], [5.999, 5.363, 6.454], [5.654, 7.428, 8.697], [2.163, 2.337, 2.918], [4.905, 0.21, 7.297], [3.768, 1.283, 1.034], [4.656, 6.737, 3.492], [1.919, 7.896, 3.943], [3.997, 2.029, 5.183], [2.325, 3.505, 10.682], [6.496, 5.823, 1.05], [1.009, 1.763, 8.567], [2.994, 9.563, 1.283], [8.813, 0.087, 0.069], [9.632, 7.124, 9.318], [3.4, 9.166, 8.965], [9.618, 5.519, 0.898], [6.538, 2.532, 7.525], [0.832, 2.127, 5.477], [4.451, 10.292, 4.115], [7.939, 3.109, 1.787], [5.59, 8.96, 2.084], [0.662, 10.895, 0.195], [10.73, 3.013, 1.614], [1.72, 5.699, 1.718], [0.446, 9.727, 8.576], [8.062, 8.377, 0.701], [1.343, 4.433, 6.753], [3.854, 4.642, 8.647], [7.536, 5.357, 8.983], [3.292, 7.144, 6.642], [9.936, 10.005, 6.031], [4.546, 3.897, 2.007]], "Zn": [[7.804, 9.578, 10.104], [4.101, 3.1, 0.183], [5.851, 1.967, 5.81], [10.548, 3.763, 5.724], [9.936, 3.715, 10.889], [7.377, 4.42, 5.363], [4.54, 6.023, 5.383], [5.504, 1.329, 8.745], [3.413, 5.366, 2.709], [6.987, 6.763, 7.476], [8.2, 10.768, 6.644], [6.453, 4.257, 2.25], [8.484, 2.694, 7.933], [0.712, 7.13, 2.531], [0.26, 1.796, 3.606], [3.701, 0.153, 5.717], [9.43, 5.443, 8.108], [2.452, 3.219, 5.38], [1.603, 3.726, 1.533]]}}, "structure_relaxed_by_dft": {"cubic_cell_side_angstrom": 10.877, "positions_angstrom": {"In": [[4.406, 2.086, 3.075], [8.013, 6.458, 10.673], [10.313, 0.912, 9.694], [6.586, 10.001, 3.71], [1.708, 9.156, 10.396], [3.697, 6.648, 8.678], [5.434, 9.402, 8.326], [7.893, 1.719, 3.482], [9.76, 8.501, 7.694], [3.684, 8.581, 3.123], [8.991, 6.996, 4.666], [2.047, 8.741, 7.39], [9.54, 4.41, 2.746], [1.725, 3.72, 8.678], [0.344, 6.332, 10.61], [4.903, 10.468, 0.883], [1.558, 6.169, 5.481], [9.693, 9.594, 1.644], [7.362, 1.694, 0.327], [1.909, 0.595, 1.694], [0.455, 9.328, 4.601], [6.592, 7.143, 2.555], [5.857, 4.243, 8.462], [0.394, 0.657, 6.88]], "O": [[9.332, 0.98, 7.747], [3.015, 4.918, 4.589], [8.705, 6.937, 6.701], [8.79, 2.539, 9.854], [7.691, 9.386, 8.098], [5.724, 2.687, 10.105], [6.027, 10.666, 10.022], [8.868, 4.116, 6.671], [10.799, 4.64, 9.346], [6.119, 0.98, 2.143], [10.633, 5.491, 4.365], [6.377, 3.097, 4.187], [7.85, 5.464, 3.637], [9.501, 2.824, 4.167], [10.079, 8.141, 3.318], [7.073, 0.554, 5.229], [0.327, 8.184, 0.833], [0.486, 7.739, 6.358], [1.856, 7.148, 9.447], [7.193, 8.1, 4.31], [8.456, 10.659, 2.95], [1.926, 10.287, 5.978], [0.449, 10.766, 3.046], [5.986, 5.343, 6.443], [5.64, 7.397, 8.69], [2.165, 2.346, 2.945], [4.885, 0.198, 7.279], [3.747, 1.295, 1.027], [4.66, 6.715, 3.476], [1.918, 7.867, 3.936], [3.978, 2.023, 5.173], [2.305, 3.535, 10.651], [6.46, 5.814, 1.021], [1.036, 1.752, 8.547], [2.978, 9.533, 1.291], [8.797, 0.07, 0.079], [9.611, 7.122, 9.311], [3.399, 9.167, 8.971], [9.597, 5.497, 0.898], [6.53, 2.517, 7.507], [0.807, 2.102, 5.46], [4.44, 10.277, 4.088], [7.922, 3.102, 1.774], [5.577, 8.927, 2.063], [0.677, 0.007, 0.199], [10.702, 2.967, 1.627], [1.716, 5.693, 1.68], [0.446, 9.709, 8.558], [8.042, 8.335, 0.736], [1.315, 4.435, 6.726], [3.836, 4.593, 8.588], [7.531, 5.331, 8.957], [3.303, 7.126, 6.623], [9.902, 9.97, 6.011], [4.526, 3.894, 1.991]], "Zn": [[7.79, 9.529, 10.089], [4.081, 3.105, 0.17], [5.822, 1.964, 5.809], [10.517, 3.748, 5.716], [9.904, 3.696, 10.864], [7.356, 4.405, 5.338], [4.538, 5.994, 5.359], [5.479, 1.328, 8.723], [3.411, 5.365, 2.683], [6.974, 6.75, 7.452], [8.171, 10.747, 6.622], [6.432, 4.255, 2.223], [8.474, 2.694, 7.912], [0.702, 7.105, 2.529], [0.218, 1.794, 3.588], [3.682, 0.153, 5.699], [9.421, 5.433, 8.082], [2.418, 3.197, 5.297], [1.599, 3.711, 1.543]]}}, "run_times": ["melt and quench on the learned potential PET-MAD-S 1.6, 6 runs (98 to 100 atoms): 5,509 to 9,706 s each on 4 vCPUs (AMD EPYC, Intel Xeon).", "r²SCAN+rVV10 relaxation in VASP, 6 runs (98 to 100 atoms): 1,051 to 4,420 s each on 16 vCPUs (AMD EPYC).", "r²SCAN response to a field in VASP, 4 runs (98 to 100 atoms): 3,193 to 4,821 s each on 16 vCPUs (AMD EPYC).", "r²SCAN+rVV10 force constants in VASP, 4 runs (98 to 100 atoms): 1,551 to 1,962 s each on 16 vCPUs (AMD EPYC, Intel Xeon).", "r²SCAN+rVV10 elastic constants in VASP, 6 runs (98 to 100 atoms): 2,269 to 5,732 s each on 16 vCPUs (AMD EPYC, Intel Xeon).", "HSE06 levels in VASP, 4 runs (98 to 100 atoms): 286 to 470 s each on 16 vCPUs (AMD EPYC).", "r²SCAN optical spectrum in VASP, 4 runs (98 to 100 atoms): 1,466 to 2,830 s each on 16 vCPUs (AMD EPYC)."]}